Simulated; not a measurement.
{"reaction": "P(OEt)3 → P(OEt)2 + OEt", "what": "Loss of OEt from triethoxyphosphine as a radical, in the gas", "ligands": {"OEt": "ethoxo"}, "about": "Each species is calculated as one uncharged molecule in vacuum, in its lowest form found, whatever its form in a real solid, liquid or vapour. Molecules are chosen to fill series, and some have never been made.", "series": ["Loss of OEt from M(OEt)3 as a radical, in the gas", "Loss of X from PX3 as a radical, in the gas", "Loss of OEt from P(OEt)Z2 as a radical, in the gas"], "method": {"program": "The DFT code, in Gaussian basis sets, with all electrons and scalar relativity (X2C).", "structures": "Shapes, conformers and spins were searched with the learned potential OrbMol-v2. The lowest few of each spin were then relaxed in PBE0-D3(BJ), which also gave the harmonic vibrations. That used x2c-TZVPPall on C and H, and the energies' basis on other atoms.", "energies": "Single points on those structures, each with a search for lower electronic states, in x2c-TZVPPall (quadruple zeta from K on) with added diffuse functions, and with no counterpoise correction. Open shells are unrestricted, and so is a singlet where that lowers it. Each species has the spin that is lowest in ωB97M-V, which is the main method. ωB97M(2) is a double hybrid.", "CCSD(T)": "On restricted Hartree–Fock orbitals, in x2c-TZVPPall, plus MP2's change on going to x2c-QZVPPall with added diffuse functions. Hf to Hg instead have cc-pwCVTZ-PP and cc-pwCVQZ-PP, with core potentials. The valence is correlated, with any shells just under it, and the rest is frozen. It isn't extrapolated to a complete basis.", "thermal_terms": "An ideal gas at 1 bar, of rigid rotors with PBE0-D3(BJ)'s unscaled harmonic vibrations. The entropy of modes under about 100 cm⁻¹ is damped by Grimme's formula. Only one conformer counts, so entropies and free energies of floppy molecules are rough. All the methods share these terms, and the spin–orbit shift.", "charges_and_bond_orders": "Intrinsic charges and spin populations come from the DFT code's own form of intrinsic atomic orbitals, and bond orders are Wiberg–Mayer indices in similar orbitals.", "spin_orbit_coupling": "Only degenerate radicals' first-order lowering is counted, from their PBE0 orbitals, or for a free atom from the DFT code's built-in PBE atom."}, "check_against_measurements": "This reaction counts as unchecked, as the check had too few cases like it. On 36 measured main-group bond enthalpies (nearly all to H, halogens or alkyls, and none of them to Ga or In), ωB97M-V is off by a mean of 10 kJ/mol (3.1%), and passes the marks that were set beforehand.", "check_of_the_search": "Of 139 random reactions that were searched again, with 2.5 times the effort and other random starts, 0 of 263 species and 2 of 32 saddles came out over 4 kJ/mol lower. The largest fall in a barrier was 41 kJ/mol (13%). The reaction enthalpies moved by a mean of 0.1 kJ/mol (0.04%). That leaves out 1 whose repeat hadn't ended.", "products_less_reactants": {"enthalpy_at_298_K_kJ_per_mol": {"ωB97M-V": 385.9, "PBE0-D3(BJ)": 362.1, "r²SCAN-D4": 356.1, "ωB97M(2)": 391.1, "CCSD(T)": 392.9}, "agreement": "The 5 values agree on its sign. They span 37 kJ/mol, or 10% of ωB97M-V's.", "its_parts_kJ_per_mol": {"ωB97M-V electronic energy": 403.6, "spin–orbit shift": 0.0, "PBE0-D3(BJ) zero-point energy": -21.6, "heating to 298 K": 3.8}, "PBE0-D3(BJ)_entropy_at_298_K_J_per_mol_K": 207, "ωB97M-V_Gibbs_energy_at_1_bar_kJ_per_mol": {"298 K": 324, "500 K": 280, "700 K": 236}, "D3(BJ)_dispersion's_part_of_PBE0's_value_kJ_per_mol": 12.1}, "the_broken_bond_in_PBE0-D3(BJ)": {"ligand": "OEt", "distances_Å": {"P–O": 1.642}, "bond_order": 0.8, "relaxed_force_constant_N_per_m": 389, "ligand's_intrinsic_charge_e": -0.43, "ligand's_Bader_charge_e": -0.77, "electronic_energy_to_part_the_unrelaxed_fragments_kJ_per_mol": 390, "their_relaxation_afterwards_kJ_per_mol": {"the rest": -3, "the ligand": -8}}, "ceilings_on_the_rate": {"method": "A rough ceiling, as no path was searched: the equilibrium constant, times the rate at which the two products would rejoin if every collision of hard spheres 5 Å across did so, and at most kT/h. A barrier to rejoining, a change of spin or the need to line up makes the real rate lower, perhaps by powers of ten. It's the forward rate alone, in the high-pressure limit, so a small molecule at a reactor's pressure can be far slower, and a surface far faster. The rates aren't checked against measurements, and an error of 10 kJ/mol changes one 8-fold at 300 °C. The methods share their entropies, whose error can be tenfold too, and isn't in the spread.", "200 °C": {"log10_of_the_rate_per_s": {"ωB97M-V": -21.7, "PBE0-D3(BJ)": -19.1, "r²SCAN-D4": -18.5, "ωB97M(2)": -22.3, "CCSD(T)": -22.5}, "spread_across_methods_in_powers_of_ten": 4.1, "in_ωB97M-V": {"set_by": "the products' parting", "ΔH_kJ_per_mol": 386, "log10_of_the_prefactor_of_exp(−ΔH/RT)_per_s": 20.8}}, "300 °C": {"log10_of_the_rate_per_s": {"ωB97M-V": -14.3, "PBE0-D3(BJ)": -12.1, "r²SCAN-D4": -11.6, "ωB97M(2)": -14.8, "CCSD(T)": -14.9}, "spread_across_methods_in_powers_of_ten": 3.4, "in_ωB97M-V": {"set_by": "the products' parting", "ΔH_kJ_per_mol": 385, "log10_of_the_prefactor_of_exp(−ΔH/RT)_per_s": 20.8}}, "400 °C": {"log10_of_the_rate_per_s": {"ωB97M-V": -9.0, "PBE0-D3(BJ)": -7.2, "r²SCAN-D4": -6.7, "ωB97M(2)": -9.4, "CCSD(T)": -9.6}, "spread_across_methods_in_powers_of_ten": 2.9, "in_ωB97M-V": {"set_by": "the products' parting", "ΔH_kJ_per_mol": 384, "log10_of_the_prefactor_of_exp(−ΔH/RT)_per_s": 20.8}}}, "species": [{"species": "P(OEt)3", "name": "triethoxyphosphine", "formula": "C6H15O3P", "spin": "singlet", "starts_relaxed": {"by the learned potential": 48, "by DFT, until clearly higher": 3}, "in_PBE0-D3(BJ)": {"bonds_to_the_centre": [{"ligand": "OEt", "count": 1, "distances_Å": {"P–O": 1.609}, "bond_order": 0.87, "relaxed_force_constant_N_per_m": 453, "ligand's_intrinsic_charge_e": -0.4}, {"ligand": "OEt", "count": 1, "distances_Å": {"P–O": 1.628}, "bond_order": 0.81, "relaxed_force_constant_N_per_m": 429, "ligand's_intrinsic_charge_e": -0.42}, {"ligand": "OEt", "count": 1, "distances_Å": {"P–O": 1.642}, "bond_order": 0.8, "relaxed_force_constant_N_per_m": 389, "ligand's_intrinsic_charge_e": -0.43}], "angles_degrees": {"O–P–O": [96, 98, 104]}, "centre's_charge_e": {"intrinsic": 1.24, "Bader": 2.3}, "dipole_moment_D": 1.52, "highest_filled_level_eV": -6.83, "orbital_gap_eV": 6.71, "zero_point_energy_kJ_per_mol": 562.6, "entropy_at_298_K_J_per_mol_K": 482, "strongest_harmonic_infrared_bands_[cm⁻¹,km/mol]": [[738, 126], [794, 88], [959, 151], [1080, 264], [1094, 302]], "atoms_Å": "P 0.000 0.000 0.000; C 1.213 1.143 -3.532; C 0.929 1.404 -2.077; O 0.747 0.145 -1.418; H 2.099 0.518 -3.648; H 1.385 2.086 -4.055; H 0.372 0.636 -4.008; H 0.029 2.011 -1.951; H 1.759 1.928 -1.598; C 1.471 2.233 2.816; C 0.378 1.449 2.138; O 0.758 1.206 0.788; H 2.405 1.670 2.819; H 1.641 3.179 2.299; H 1.194 2.450 3.849; H 0.208 0.495 2.652; H -0.566 2.003 2.146; C -2.718 0.089 -2.152; C -2.542 0.022 -0.653; O -1.423 0.790 -0.224; H -2.821 1.124 -2.480; H -3.614 -0.458 -2.452; H -1.860 -0.351 -2.664; H -2.424 -1.019 -0.327; H -3.414 0.433 -0.141"}}, {"species": "P(OEt)2", "name": "diethoxophosphorus", "formula": "C4H10O2P", "spin": "doublet", "⟨S²⟩_in_ωB97M-V": 0.753, "starts_relaxed": {"by the learned potential": 32, "by DFT, until clearly higher": 3}, "in_PBE0-D3(BJ)": {"bonds_to_the_centre": [{"ligand": "OEt", "count": 2, "distances_Å": {"P–O": 1.628}, "bond_order": 0.91, "relaxed_force_constant_N_per_m": 423, "ligand's_intrinsic_charge_e": -0.39}], "angles_degrees": {"O–P–O": [104]}, "centre's_charge_e": {"intrinsic": 0.78, "Bader": 1.53}, "centre's_intrinsic_spin_population": 0.86, "dipole_moment_D": 2.34, "highest_filled_level_eV": -5.34, "orbital_gap_eV": 3.61, "zero_point_energy_kJ_per_mol": 371.9, "entropy_at_298_K_J_per_mol_K": 410, "strongest_harmonic_infrared_bands_[cm⁻¹,km/mol]": [[764, 110], [945, 180], [1068, 216], [1095, 206], [3139, 87]], "atoms_Å": "P 0.000 0.000 0.000; C -0.010 3.198 -2.308; C -0.294 2.445 -1.036; O 0.161 1.098 -1.192; H -0.532 2.743 -3.151; H 1.058 3.199 -2.525; H -0.345 4.233 -2.214; H -1.365 2.443 -0.811; H 0.224 2.898 -0.184; C -3.928 -0.303 -0.186; C -2.536 -0.364 -0.756; O -1.604 -0.037 0.278; H -4.038 -1.008 0.638; H -4.148 0.699 0.186; H -4.660 -0.554 -0.956; H -2.308 -1.366 -1.135; H -2.420 0.339 -1.586"}}, {"species": "OEt", "name": "ethoxyl radical", "formula": "C2H5O", "smiles": "CC[O]", "spin": "doublet", "⟨S²⟩_in_ωB97M-V": 0.754}], "run_times": ["search over shapes, conformers and spins, with the learned potential OrbMol-v2, 3 runs (8 to 25 atoms): 22 to 111 s each on 4 vCPUs (AMD EPYC).", "PBE0-D3(BJ) relaxations and vibrations, in the DFT code, 2 runs (17 to 25 atoms): 135 to 251 s each on 8 vCPUs (AMD EPYC, Intel Xeon).", "single points in four functionals, with PBE0's charges and bond orders, in the DFT code, 2 runs (17 to 25 atoms): 56 to 166 s each on 8 vCPUs (AMD EPYC).", "PBE0-D3(BJ) relaxations and vibrations, in the DFT code (8 atoms): 45 s on 4 vCPUs (AMD EPYC).", "single points in four functionals, with PBE0's charges and bond orders, in the DFT code (8 atoms): 31 s on 4 vCPUs (AMD EPYC).", "CCSD(T) in a triple-zeta basis, and MP2 in a quadruple-zeta one, in the DFT code (25 atoms): 26 s on one H100.", "CCSD(T) in a triple-zeta basis, and MP2 in a quadruple-zeta one, in the DFT code (17 atoms): 847 s on 16 vCPUs (AMD EPYC).", "CCSD(T) in a triple-zeta basis, and MP2 in a quadruple-zeta one, in the DFT code (8 atoms): 27 s on 8 vCPUs (AMD EPYC).", "PBE0-D3(BJ) single points of the two unrelaxed fragments, in the DFT code (17 atoms): 11 s on 8 vCPUs (AMD EPYC)."]}